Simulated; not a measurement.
{"material": "amorphous Zr₀.₈Zn₀.₂O₁.₈ on GaN", "family": "amorphous insulators on GaN and silicon carbide", "design": {"channel": "GaN", "host": "Zr", "guest": "Zn", "share": 0.2, "nitrogen": 0}, "what": "one cell of amorphous Zr₀.₈Zn₀.₂O₁.₈", "formula": "Zn7Zr28O63", "method": "Quenched from the melt with the learned potential PET-MAD, which also gave the vibrations, and relaxed with its cell in r²SCAN (our DFT code). The gap with vibrations is from one snapshot, so its difference from the gap at rest is noisy. A gap is at Γ. It passes over one filled level for every 20 anions, and up to as many empty ones that are spread over fewer than ten atoms. The optical permittivity is from r²SCAN in VASP.", "check_against_measurements": {"summary": "Barriers for holes were compared with 18 photoemission values from three groups, mostly of simple oxides on GaN. A change of insulator within one group's values was 0.63 eV off, against 1.03 eV for predicting no change, but among the metal oxides alone it was hardly better than predicting no change. Barriers for electrons failed the same check (1.6 eV off, no better than no change), and oxynitrides, the interface's own dipole and the other properties are unchecked.", "properties": {"barrier for holes": {"bar": "missed, with an error in a change of 0.63 eV, where 0.5 was allowed and predicting no change gives 1.03", "least_change_taken_as_resolved": "0.65 eV"}}, "failed": {"barrier for electrons": "an error in a change of 1.63 eV, against a bar of 0.50 and 1.60 for predicting no change"}}, "known_limit": "Against 12 measured cases on GaN and SiC, ten of this method's conduction edges were within about 0.8 eV, as often high as low. MgO's was about 3 eV too low, and that of an oxide of Al and Ti 1.5 eV too high. So a change in the barrier for electrons between insulators was no better than predicting none.", "caveats": ["By our own rule, a cell is partly crystallised if its cations' strongest Bragg peak is over half a perfect crystal's. Glassy ones have 0.15 to 0.4 of it, and some lie between.", "The hybrid's gaps of these glasses can miss those of real films by about 2 eV either way. Silica's is 9.9 eV against a measured 8.9 (Afanas'ev and Stesmans, 2000), and MgO's barriers on GaN are 2.3 eV for holes and 0.1 for electrons, against a measured 1.2 and 2.8 (Supardan and colleagues, 2019)."], "quench_ps": 15.0, "partly_crystallised": false, "density_g_cm3": 5.562, "optical_permittivity_zz": 4.534, "gap_ev": {"r2scan": 4.152, "hse06": 5.311, "dielectric_dependent_pbe0": 5.785, "dielectric_dependent_pbe0_with_vibrations": 5.437}, "cations": {"Zn": {"anions_around": 4.143, "median_bond_angstrom": 1.991}, "Zr": {"anions_around": 6.679, "median_bond_angstrom": 2.126}}, "largest_force_left_ev_angstrom": 0.06, "structure_from_learned_potential": {"lattice_angstrom": [[10.621, 0.0, 0.0], [0.0, 10.621, 0.0], [0.0, 0.0, 10.621]], "sites_fractional": [["O", 0.0772, 0.6754, 0.182], ["Zr", 0.1813, 0.0919, 0.2781], ["O", 0.0353, 0.8912, 0.7557], ["O", 0.8674, 0.3746, 0.9893], ["Zr", 0.6986, 0.5843, 0.2265], ["Zr", 0.7156, 0.9812, 0.6627], ["O", 0.8829, 0.0656, 0.6026], ["Zr", 0.9709, 0.2739, 0.849], ["O", 0.1522, 0.2167, 0.8957], ["O", 0.0164, 0.7321, 0.9423], ["Zr", 0.5151, 0.8475, 0.8815], ["O", 0.174, 0.9398, 0.9825], ["O", 0.4401, 0.0478, 0.7722], ["O", 0.8182, 0.5954, 0.8641], ["O", 0.0304, 0.4333, 0.1506], ["Zr", 0.171, 0.7491, 0.8191], ["Zr", 0.5471, 0.1772, 0.4195], ["Zr", 0.7305, 0.0754, 0.9679], ["O", 0.3289, 0.4286, 0.1094], ["Zr", 0.2563, 0.061, 0.8569], ["O", 0.9039, 0.4705, 0.5619], ["O", 0.9961, 0.346, 0.3773], ["Zr", 0.3928, 0.9517, 0.6043], ["Zn", 0.457, 0.1055, 0.1181], ["O", 0.3091, 0.7635, 0.2918], ["O", 0.6675, 0.772, 0.2743], ["O", 0.048, 0.279, 0.65], ["O", 0.3269, 0.8597, 0.8051], ["O", 0.0584, 0.1639, 0.157], ["Zr", 0.9707, 0.5536, 0.013], ["O", 0.5007, 0.5605, 0.2364], ["O", 0.5863, 0.0361, 0.5457], ["Zn", 0.0121, 0.0143, 0.0514], ["O", 0.2106, 0.062, 0.6694], ["O", 0.428, 0.6023, 0.5577], ["O", 0.1056, 0.0896, 0.4544], ["O", 0.0579, 0.459, 0.8535], ["O", 0.3823, 0.1794, 0.9603], ["O", 0.3869, 0.447, 0.8788], ["Zr", 0.3839, 0.4068, 0.2904], ["Zr", 0.0706, 0.49, 0.6589], ["Zr", 0.0642, 0.5177, 0.3209], ["Zn", 0.6338, 0.4354, 0.5404], ["O", 0.6915, 0.5998, 0.4929], ["O", 0.5515, 0.8471, 0.6872], ["O", 0.7291, 0.8941, 0.8599], ["Zr", 0.5064, 0.2239, 0.8113], ["O", 0.563, 0.9913, 0.0152], ["Zr", 0.4961, 0.8513, 0.2677], ["Zr", 0.4363, 0.5783, 0.0295], ["O", 0.9158, 0.1013, 0.9167], ["O", 0.8217, 0.328, 0.7483], ["O", 0.4763, 0.3573, 0.4567], ["O", 0.2285, 0.4191, 0.5709], ["O", 0.2513, 0.5318, 0.342], ["O", 0.8004, 0.8046, 0.6367], ["O", 0.761, 0.1744, 0.1292], ["Zr", 0.8863, 0.2578, 0.5226], ["Zn", 0.574, 0.7178, 0.5579], ["O", 0.3627, 0.2713, 0.6908], ["O", 0.63, 0.2703, 0.9519], ["O", 0.6716, 0.118, 0.7852], ["Zn", 0.6346, 0.3259, 0.1298], ["O", 0.8588, 0.1565, 0.355], ["O", 0.3319, 0.9958, 0.2017], ["O", 0.8506, 0.9357, 0.1289], ["O", 0.6261, 0.5033, 0.044], ["Zn", 0.2646, 0.3369, 0.9709], ["Zr", 0.2288, 0.2264, 0.5487], ["O", 0.4381, 0.7813, 0.0839], ["O", 0.8877, 0.619, 0.3334], ["O", 0.2213, 0.8457, 0.558], ["O", 0.4544, 0.8282, 0.4583], ["O", 0.8342, 0.6554, 0.1083], ["Zr", 0.2828, 0.6867, 0.4648], ["O", 0.2344, 0.6045, 0.7168], ["Zr", 0.9302, 0.7942, 0.2372], ["O", 0.2516, 0.6714, 0.983], ["Zr", 0.3804, 0.4705, 0.6899], ["O", 0.5766, 0.4102, 0.7238], ["O", 0.6972, 0.2672, 0.5107], ["O", 0.5008, 0.2491, 0.23], ["O", 0.7564, 0.4039, 0.2531], ["O", 0.991, 0.6666, 0.6948], ["Zr", 0.8754, 0.771, 0.8178], ["Zr", 0.2277, 0.8056, 0.1255], ["Zr", 0.9071, 0.2828, 0.2088], ["Zr", 0.0434, 0.9473, 0.5715], ["O", 0.5824, 0.0234, 0.292], ["Zn", 0.7617, 0.0359, 0.2589], ["O", 0.0887, 0.9147, 0.2221], ["O", 0.2518, 0.2609, 0.3424], ["O", 0.5253, 0.6653, 0.8776], ["O", 0.949, 0.8393, 0.4336], ["Zr", 0.8788, 0.6621, 0.5231], ["O", 0.3729, 0.1024, 0.4813], ["Zr", 0.7137, 0.438, 0.8675], ["O", 0.0898, 0.6239, 0.4857]]}, "structure_after_r2scan": {"lattice_angstrom": [[10.621, -0.089, -0.086], [-0.089, 10.569, -0.097], [-0.086, -0.097, 10.695]], "sites_fractional": [["O", 0.0767, 0.674, 0.1826], ["Zr", 0.1826, 0.089, 0.2787], ["O", 0.0456, 0.8974, 0.7586], ["O", 0.8681, 0.378, 0.9868], ["Zr", 0.7013, 0.5824, 0.2248], ["Zr", 0.7172, 0.9855, 0.661], ["O", 0.885, 0.0682, 0.6038], ["Zr", 0.97, 0.2774, 0.8472], ["O", 0.1489, 0.2143, 0.8895], ["O", 0.0128, 0.7373, 0.9458], ["Zr", 0.5117, 0.8459, 0.8784], ["O", 0.1719, 0.9403, 0.9875], ["O", 0.43, 0.0504, 0.7683], ["O", 0.8136, 0.6007, 0.862], ["O", 0.0308, 0.4312, 0.1511], ["Zr", 0.1675, 0.7458, 0.8264], ["Zr", 0.5485, 0.1762, 0.4163], ["Zr", 0.7263, 0.0806, 0.9609], ["O", 0.3263, 0.4296, 0.1101], ["Zr", 0.2472, 0.0544, 0.8526], ["O", 0.9041, 0.4707, 0.5629], ["O", 0.9962, 0.3481, 0.3766], ["Zr", 0.3937, 0.9568, 0.5979], ["Zn", 0.4537, 0.0986, 0.1159], ["O", 0.3109, 0.7587, 0.2912], ["O", 0.6749, 0.7719, 0.2744], ["O", 0.0494, 0.2835, 0.6487], ["O", 0.3236, 0.8584, 0.8137], ["O", 0.0584, 0.1608, 0.1587], ["Zr", 0.9747, 0.5558, 0.0162], ["O", 0.5024, 0.5623, 0.2375], ["O", 0.5867, 0.0363, 0.5424], ["Zn", 0.0087, 0.0133, 0.0479], ["O", 0.2092, 0.065, 0.6633], ["O", 0.4291, 0.6033, 0.5623], ["O", 0.1042, 0.0922, 0.4518], ["O", 0.0559, 0.4638, 0.8534], ["O", 0.3756, 0.1727, 0.961], ["O", 0.3915, 0.4323, 0.8816], ["Zr", 0.3855, 0.4064, 0.2902], ["Zr", 0.0734, 0.4907, 0.6579], ["Zr", 0.0651, 0.5192, 0.3202], ["Zn", 0.6342, 0.4353, 0.5444], ["O", 0.6938, 0.6006, 0.4985], ["O", 0.5493, 0.8519, 0.6882], ["O", 0.7314, 0.8983, 0.8577], ["Zr", 0.4965, 0.2266, 0.8155], ["O", 0.5619, 0.9914, 0.0099], ["Zr", 0.5001, 0.8434, 0.2695], ["Zr", 0.4358, 0.5761, 0.0309], ["O", 0.9121, 0.1042, 0.916], ["O", 0.8203, 0.3276, 0.7478], ["O", 0.4789, 0.3562, 0.4531], ["O", 0.2313, 0.4232, 0.5709], ["O", 0.2528, 0.5292, 0.3439], ["O", 0.8012, 0.807, 0.6373], ["O", 0.7602, 0.1722, 0.1269], ["Zr", 0.8877, 0.2594, 0.5201], ["Zn", 0.5773, 0.7185, 0.5623], ["O", 0.3666, 0.275, 0.6838], ["O", 0.6296, 0.2713, 0.9517], ["O", 0.6616, 0.1199, 0.7817], ["Zn", 0.6332, 0.3232, 0.129], ["O", 0.8573, 0.1559, 0.353], ["O", 0.3321, 0.9917, 0.2033], ["O", 0.8561, 0.932, 0.1316], ["O", 0.6243, 0.5058, 0.0429], ["Zn", 0.2623, 0.3307, 0.9746], ["Zr", 0.2298, 0.2307, 0.5451], ["O", 0.4398, 0.7784, 0.0863], ["O", 0.8882, 0.6179, 0.3357], ["O", 0.2256, 0.8484, 0.5514], ["O", 0.4586, 0.8242, 0.4582], ["O", 0.8373, 0.6522, 0.11], ["Zr", 0.2868, 0.6861, 0.4644], ["O", 0.237, 0.6037, 0.7251], ["Zr", 0.9316, 0.7944, 0.2409], ["O", 0.2459, 0.6667, 0.9878], ["Zr", 0.3825, 0.4749, 0.6955], ["O", 0.5777, 0.4142, 0.7246], ["O", 0.6993, 0.2681, 0.5077], ["O", 0.4989, 0.2474, 0.2278], ["O", 0.7574, 0.4025, 0.2492], ["O", 0.9939, 0.6696, 0.6982], ["Zr", 0.8747, 0.7741, 0.8183], ["Zr", 0.2285, 0.8062, 0.1288], ["Zr", 0.9084, 0.2797, 0.209], ["Zr", 0.0478, 0.9521, 0.5739], ["O", 0.5819, 0.0204, 0.2889], ["Zn", 0.7603, 0.0323, 0.2528], ["O", 0.0924, 0.9119, 0.2294], ["O", 0.2513, 0.2626, 0.3433], ["O", 0.5117, 0.6618, 0.8738], ["O", 0.952, 0.839, 0.4378], ["Zr", 0.8813, 0.6629, 0.5247], ["O", 0.3723, 0.1029, 0.4761], ["Zr", 0.7148, 0.4385, 0.8674], ["O", 0.092, 0.6224, 0.4885]]}, "run_times": ["r²SCAN and HSE06 on the channel's crystal in our DFT code (4 atoms): 11 s on 16 vCPUs (Intel Xeon).", "melt, quench and vibrations of the glass with PET-MAD, 6 runs (98 atoms): 1,277 to 1,939 s each on 4 vCPUs (AMD EPYC).", "r²SCAN relaxation of the glass in our DFT code, 6 runs (98 atoms): 162 to 649 s each on 16 vCPUs (Intel Xeon).", "levels of the glass in our DFT code, once with HSE06 and twice with dielectric-dependent PBE0, 6 runs (98 atoms): 333 to 477 s each on 16 vCPUs (Intel Xeon).", "melt and quench of the insulator on the channel with PET-MAD, 10 runs (289 atoms): 684 to 1,888 s each on 16 vCPUs (AMD EPYC, Intel Xeon).", "r²SCAN relaxation of the stack in our DFT code, 10 runs (379 atoms): 549 to 1,108 s each on 16 vCPUs (Intel Xeon)."]}